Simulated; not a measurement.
{"formula": "BaCoIn6", "space_group": "P4/mmm", "property": "electric field gradients and quadrupole couplings", "method": {"name": "r²SCAN", "program": "dft", "known_error": "In our tests on 74 crystals, none a known magnet or with a U, 83 quadrupole couplings lay typically 10% from the measured ones, but small ones can be far off, and in four salts with nearly degenerate d orbitals Fe's Mössbauer splittings were mostly 1.6 to 3 times too large."}, "notes": ["The gradients are for atoms at rest. Vzz is the tensor's principal value of largest size. A coupling is the size of eQVzz/h, for the isotope's tabulated quadrupole moment Q (Stone, IAEA, INDC(NDS)-0833, 2021). A site's number counts its element's sites in the structure's order.", "Spin–orbit coupling is left out, which can move the gradients at and beside In. In our tests it moved some heavy elements' by next to nothing, and Bi's in Bi₂Se₃ by over half.", "The gradients are those of the magnetic state, whose order, uneven filling of the orbitals or slight distortion can give a site a gradient or an asymmetry that the structure's symmetry forbids. Where it makes a site's atoms differ, the largest is given. An NQR line leaves out the hyperfine field of that order, which would split it.", "The remaining notes are on the crystal's structure and ground state.", "r²SCAN puts the magnetic metals Cr, Fe and Co too low in energy beside many of their compounds, so one that has been made can seem unstable, most of all where that element is among its competing phases."], "caution": "Some of these results are doubtful; see the notes after them.", "structure": {"cell": {"a": 4.811, "c": 9.082}, "sites": [["Ba", "1a", 0, 0, 0], ["Co", "1b", 0, 0, 0.5], ["In", "2h", 0.5, 0.5, 0.1536], ["In", "4i", 0, 0.5, 0.3391]], "relaxed_in": "r²SCAN", "starting_structure": "a guess, made by putting other elements into a known structure and scaling its cell"}, "values": {"sites": {"Ba": {"Vzz_1e21_V_per_m2": 3.22, "asymmetry": 0.0, "isotope": "137Ba", "quadrupole_coupling_size_MHz": 18.4, "highest_NQR_line_MHz": 9.18}, "Co": {"Vzz_1e21_V_per_m2": 6.43, "asymmetry": 0.0, "isotope": "59Co", "quadrupole_coupling_size_MHz": 65.3, "highest_NQR_line_MHz": 14.0}, "In1": {"Vzz_1e21_V_per_m2": -1.58, "asymmetry": 0.0, "Vzz_axis": "along c (towards a neighbouring In)", "isotope": "115In", "quadrupole_coupling_size_MHz": 29.4, "highest_NQR_line_MHz": 4.91}, "In2": {"Vzz_1e21_V_per_m2": 9.02, "asymmetry": 0.59, "Vzz_axis": "at right angles to c", "isotope": "115In", "quadrupole_coupling_size_MHz": 168, "highest_NQR_line_MHz": 27.2}}}, "ground_state": {"method": "r²SCAN", "program": "dft", "energy_above_hull_meV_per_atom": 63, "magnetic_order": "antiferromagnetic"}, "notes_on_the_results": {"notes": ["By Löwdin's projections, In1's p orbital along the axis of Vzz holds 0.73 electrons, and the two across it 0.73 each on average; In2's p orbital along the axis of Vzz holds 0.57 electrons, and the two across it 0.74 each on average. These counts move charge from anions to cations, so they compare only between sites with like neighbours, and to about 0.03 electron. In our tests an imbalance of under 0.2 electron followed the gradient poorly.", "At Ba and Co, a coarser mesh of k-points may change the gradient by up to a quarter, or by 0.04 × 10²¹ V/m² where it is small.", "The remaining notes are on the crystal's structure and ground state.", "Only some starts reach its moments, and DFT often gives such a metal moments that the real one lacks, so this one's may not be real."]}, "run_times": {"this_property": ["r²SCAN single point with electric field gradients, 2 runs (16 atoms, spin-polarised): 20 s (200 k-points) and 53 s (490 k-points) on 16 vCPUs (AMD EPYC).", "r²SCAN single point (16 atoms, 200 k-points, spin-polarised): 29 s on 16 vCPUs (AMD EPYC).", "Together these used 27 vCPU-minutes."]}}